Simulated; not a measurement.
{"material": "Ru₂B₃ on H-terminated diamond(001)", "family": "contacts to diamond", "design": {"semiconductor": "diamond", "face": "(001)", "contact": "Ru2B3", "termination": "H"}, "name": "Ru₂B₃ on H-terminated diamond(001)", "semiconductor": "diamond", "semiconductor_face": "(001)", "contact": "Ru2B3", "contact_structure": "relaxed from COD 1510952", "contact_space_group": "P6_3/mmc", "spin": "none, so any magnetic order is left out", "terminating_element": "H", "segregated_element": null, "method": "Periodic cells of alternating semiconductor and contact, each with two interfaces and its own orientation of the contact, which takes the strain. The learned potential PET-MAD chose each cell's endings and arrangement. Our DFT code then relaxed all but the semiconductor's middle in r²SCAN (PAW, 480 eV). A barrier joins r²SCAN's Fermi level to the bulk's HSE06 band edges through the electrostatic potential in that middle, with spin–orbit coupling in the valence edge. It and the interface energy are means of the cell's two interfaces. The interface energy is against the bulk semiconductor and the strained contact, whose strain energy is the learned potential's, at the chemical potentials given, which are in the middle of any range that is left free, and against the pure element for any added atoms. That with no reservoir has each cell at the potentials that favour it least, of those that the two crystals allow. A relaxation has settled once its forces are under 0.12 eV/Å and the next step promises under 0.03 eV, or once they are under 0.35 eV/Å and two steps have gained under 0.03 eV.", "check_against_measurements": {"summary": "This method failed its comparison with measurements on such contacts. Against published hole barriers of 38 contacts on bare or terminated diamond, it was 0.62 eV off (root mean square), and 0.31 eV too high on average. The difference between two contacts or terminations was 0.66 eV off, which ties with the 0.67 eV of predicting none. Compounds and interface energies are unchecked. That comparison came before terminated faces were made to keep their order, and a rerun of most of those cases was no better. The calculated gap is 5.30 eV, against a measured 5.47 (as quoted by Baumann and Nemanich, Journal of Applied Physics 83, 2072, 1998). So these values are this method's, and aren't known to be a real contact's.", "properties": {}}, "notes": ["with one cell, the barrier is that of the arrangement found, and another search could give a different one", "every interface is clean and at 0 K; the search lets the outer 3 to 4 Å of each crystal mix, which for a reactive metal can take up most or all of the contact, as that may be only 11 Å thick", "the search is short and can miss the lowest arrangement, and the barriers have no image lowering or band bending", "the k-mesh is shifted to leave out the zone's centre, so states at a band's very edge aren't sampled; a negative barrier means that the Fermi level lies in the band, and its size is rough", "VASP supplied the band edges' small steps from the k-mesh to the true extrema, and the spin–orbit shift", "each face has one terminating atom for each of its outer atoms, and the search favoured arrangements that keep that layer on it under the contact"], "electron_barrier_eV": 3.05, "hole_barrier_eV": 2.24, "hse06_band_gap_eV": 5.3, "interface_energy_J_per_m2": 2.92, "interface_energy_with_no_reservoir_J_per_m2": 3.25, "values_are": "means over the cells", "cells_without_a_result": 0, "barrier_standard_error_eV": 0.14, "barrier_standard_error_is": "from the 0.14 eV by which such a contact's cells usually scatter", "chemical_potentials_against_the_elements_eV": {"C": 0.0, "Ru": -0.45, "B": -0.3}, "cells": [{"contact_face": "(0001)", "contact_strains_percent": [-0.1, -1.1], "area_angstrom2": 50.7, "formula": "C160H16B77Ru56", "electron_barrier_eV": 3.05, "hole_barrier_eV": 2.24, "interface_energy_J_per_m2": 2.92, "k_mesh": [6, 4, 1], "largest_force_eV_per_angstrom": 0.22, "relaxation_settled": true, "thickest_mixed_layer_angstrom": 0.0, "contact_atoms": 133, "contact_atoms_over_3.6_angstrom_from_the_semiconductors": 119, "structure_from_the_learned_potential": {"lattice_angstrom": [[-5.035, 0.0, 0.0], [-2.518, -10.071, 0.0], [0.002, 1.195, 45.833]], "species": ["B", "B", "B", "B", "B", "B", "B", "B", "B", "B", "B", "B", "B", "B", "Ru", "Ru", "Ru", "Ru", "Ru", "Ru", "Ru", "H", "H", "H", "H", "H", "H", "H", "H", "C", "C", "C", "C", "C", "C", "C", "C", "C", "C", "C", "C", "C", "C", "C", "C", "C", "C", "C", "C", "C", "C", "C", "C", "C", "C", "C", "C", "C", "C", "C", "C", "C", "C", "C", "C", "C", "C", "C", "C", "C", "C", "C", "C", "C", "C", "C", "C", "C", "C", "C", "C", "C", "C", "C", "C", "C", "C", "C", "C", "C", "C", "C", "C", "C", "C", "C", "C", "C", "C", "C", "C", "C", "C", "C", "C", "C", "C", "C", "C", "C", "C", "C", "C", "C", "C", "C", "C", "C", "C", "C", "C", "C", "C", "C", "C", "C", "C", "C", "C", "C", "C", "C", "C", "C", "C", "C", "C", "C", "C", "C", "C", "C", "C", "C", "C", "C", "C", "C", "C", "C", "C", "C", "C", "C", "C", "C", "C", "C", "C", "C", "C", "C", "C", "C", "C", "C", "C", "C", "C", "C", "C", "C", "C", "C", "C", "C", "C", "C", "C", "C", "C", "C", "C", "C", "C", "C", "C", "C", "C", "H", "H", "H", "H", "H", "H", "H", "H", "Ru", "Ru", "Ru", "Ru", "Ru", "Ru", "Ru", "B", "B", "B", "B", "B", "B", "B", "B", "B", "B", "B", "B", "B", "B", "Ru", "Ru", "Ru", "Ru", "Ru", "Ru", "Ru", "B", "B", "B", "B", "B", "B", "B", "Ru", "Ru", "Ru", "Ru", "Ru", "Ru", "Ru", "B", "B", "B", "B", "B", "B", "B", "B", "B", "B", "B", "B", "B", "B", "Ru", "Ru", "Ru", "Ru", "Ru", "Ru", "Ru", "B", "B", "B", "B", "B", "B", "B", "Ru", "Ru", "Ru", "Ru", "Ru", "Ru", "Ru", "B", "B", "B", "B", "B", "B", "B", "B", "B", "B", "B", "B", "B", "B", "Ru", "Ru", "Ru", "Ru", "Ru", "Ru", "Ru", "B", "B", "B", "B", "B", "B", "B", "Ru", "Ru", "Ru", "Ru", "Ru", "Ru", "Ru"], "cartesian_positions_angstrom": [[-6.253, -5.162, -13.231], [-1.217, -2.284, -13.231], [-6.252, -8.038, -13.23], [-3.734, -9.479, -13.23], [-3.734, -3.723, -13.23], [-3.734, -0.844, -13.228], [-3.735, -6.602, -13.227], [-5.409, -3.724, -12.434], [-0.371, -0.852, -12.431], [-5.407, -6.595, -12.431], [-5.407, -9.473, -12.43], [-2.89, -8.044, -12.429], [-2.888, -2.278, -12.429], [-2.889, -5.167, -12.429], [-3.734, -3.722, -11.186], [-3.733, -6.611, -11.18], [-6.253, -5.158, -11.18], [-6.253, -8.029, -11.18], [-3.735, -9.492, -11.18], [-3.733, -0.837, -11.18], [-1.217, -2.292, -11.18], [-6.291, -5.03, -8.953], [-1.259, -2.519, -8.959], [-6.291, -10.072, -8.941], [-3.778, -2.528, -8.958], [-6.291, -7.567, -8.946], [-3.769, -5.014, -8.945], [-3.775, -7.559, -8.942], [-3.766, -10.061, -8.944], [-1.255, -4.575, -7.937], [-1.258, -2.965, -7.94], [-3.78, -2.964, -7.944], [-3.776, -4.577, -7.932], [-3.776, -9.61, -7.929], [-6.292, -8.014, -7.928], [-3.778, -7.998, -7.926], [-6.298, -9.624, -7.927], [-2.521, -9.987, -7.124], [-2.515, -4.946, -7.132], [-5.037, -7.646, -7.125], [-5.037, -2.61, -7.13], [-2.52, -2.611, -7.135], [-2.516, -7.648, -7.123], [-5.036, -9.982, -7.127], [-5.034, -4.944, -7.126], [-2.518, -1.264, -6.311], [-2.517, -6.293, -6.312], [-5.035, -1.265, -6.31], [-5.039, -6.297, -6.312], [-2.519, -8.818, -6.135], [-5.037, -8.814, -6.138], [-2.515, -3.778, -6.14], [-5.036, -3.777, -6.139], [-3.778, -1.26, -5.384], [-3.78, -6.298, -5.387], [-1.258, -1.257, -5.385], [-6.294, -6.295, -5.385], [-6.296, -8.815, -5.29], [-3.777, -8.812, -5.29], [-1.256, -3.778, -5.285], [-3.776, -3.774, -5.286], [-1.261, -0.008, -4.449], [-3.775, -0.01, -4.448], [-6.294, -7.546, -4.452], [-3.778, -7.545, -4.449], [-3.777, -5.047, -4.45], [-3.775, -2.507, -4.445], [-1.26, -2.506, -4.447], [-1.258, -5.049, -4.445], [-5.036, -10.071, -3.561], [-5.036, -7.553, -3.561], [-5.036, -5.036, -3.561], [-2.518, -10.071, -3.561], [-2.518, -7.553, -3.561], [-2.518, -5.036, -3.561], [-2.518, -2.518, -3.561], [-5.036, -2.518, -3.561], [-5.036, -8.812, -2.67], [-5.036, -6.294, -2.67], [-5.036, -3.777, -2.67], [-2.518, -8.812, -2.67], [-2.518, -6.294, -2.67], [-2.518, -3.777, -2.67], [-2.518, -1.259, -2.67], [-5.036, -1.259, -2.67], [-1.259, -1.259, -1.78], [-3.777, -8.812, -1.78], [-3.777, -6.294, -1.78], [-3.777, -1.259, -1.78], [-6.294, -8.812, -1.78], [-6.294, -6.294, -1.78], [-1.259, -3.777, -1.78], [-3.777, -3.777, -1.78], [-3.777, -10.071, -0.89], [-3.777, -7.553, -0.89], [-3.777, -5.036, -0.89], [-3.777, 0.0, -0.89], [-6.294, -7.553, -0.89], [-6.294, -5.036, -0.89], [-1.259, -2.518, -0.89], [-3.777, -2.518, -0.89], [-5.036, -2.518, 0.0], [-2.518, -10.071, 0.0], [-2.518, -7.553, 0.0], [-2.518, -2.518, 0.0], [-5.036, -10.071, 0.0], [-5.036, -7.553, 0.0], [-5.036, -5.036, 0.0], [-2.518, -5.036, 0.0], [-5.036, -1.259, 0.89], [-2.518, -8.812, 0.89], [-2.518, -6.294, 0.89], [-2.518, -1.259, 0.89], [-5.036, -8.812, 0.89], [-5.036, -6.294, 0.89], [-5.036, -3.777, 0.89], [-2.518, -3.777, 0.89], [-3.777, -3.777, 1.78], [-3.777, -1.259, 1.78], [-6.294, -8.812, 1.78], [-1.259, -3.777, 1.78], [-1.259, -1.259, 1.78], [-3.777, -8.812, 1.78], [-3.777, -6.294, 1.78], [-6.294, -6.294, 1.78], [-3.777, -2.518, 2.67], [-6.294, -10.071, 2.67], [-6.294, -7.553, 2.67], [-1.259, -2.518, 2.67], [-3.777, -10.071, 2.67], [-3.777, -7.553, 2.67], [-3.777, -5.036, 2.67], [-1.259, -5.036, 2.67], [-2.518, -5.036, 3.561], [-2.518, -2.518, 3.561], [-5.036, -10.071, 3.561], [-5.036, -5.036, 3.561], [-5.036, -2.518, 3.561], [-2.518, -10.071, 3.561], [-2.518, -7.553, 3.561], [-5.036, -7.553, 3.561], [-2.522, -1.244, 4.45], [-5.038, -6.283, 4.451], [-5.036, -8.826, 4.452], [-2.519, -8.827, 4.451], [-2.52, -3.793, 4.447], [-5.036, -1.245, 4.459], [-5.037, -3.787, 4.448], [-2.518, -6.278, 4.455], [-6.294, -8.824, 5.341], [-6.297, -6.279, 5.341], [-1.263, -1.249, 5.341], [-3.777, -3.788, 5.34], [-1.263, -3.788, 5.34], [-3.778, -8.829, 5.341], [-3.778, -6.278, 5.342], [-3.777, -1.243, 5.345], [-6.297, -7.552, 6.178], [-1.262, -2.519, 6.181], [-3.778, -7.555, 6.176], [-3.779, -2.513, 6.183], [-1.261, -0.002, 6.282], [-6.297, -10.07, 6.286], [-3.779, -5.034, 6.284], [-6.297, -5.033, 6.282], [-2.519, -7.555, 7.026], [-5.037, -7.551, 7.029], [-2.519, -2.516, 7.035], [-5.041, -2.516, 7.034], [-5.04, 0.006, 7.21], [-2.518, -5.038, 7.208], [-5.037, -10.07, 7.208], [-5.04, -5.038, 7.21], [-2.522, -8.715, 8.02], [-5.041, -6.386, 8.024], [-5.039, -3.688, 8.021], [-2.519, -6.392, 8.021], [-5.043, -1.348, 8.019], [-2.52, -1.348, 8.025], [-5.038, -8.716, 8.023], [-2.517, -3.684, 8.024], [-3.78, -6.741, 8.822], [-3.78, -1.708, 8.822], [-3.778, -8.351, 8.827], [-6.299, -8.362, 8.822], [-6.296, -6.756, 8.828], [-1.262, -1.713, 8.831], [-1.259, -3.323, 8.826], [-3.779, -3.322, 8.824], [-3.783, -6.308, 9.841], [-3.775, -1.272, 9.835], [-6.299, -8.799, 9.838], [-3.778, -8.796, 9.846], [-6.291, -6.309, 9.845], [-1.255, -3.772, 9.846], [-3.784, -3.758, 9.838], [-1.265, -1.264, 9.85], [-6.251, -9.721, 12.081], [-3.733, -5.425, 12.081], [-1.218, -1.104, 12.081], [-1.218, -3.971, 12.081], [-6.253, -6.84, 12.082], [-3.735, -8.306, 12.082], [-3.734, -2.538, 12.086], [-2.89, -1.092, 13.33], [-2.89, -3.981, 13.33], [-5.408, -8.287, 13.332], [-2.891, -6.857, 13.332], [-2.89, -9.736, 13.332], [-5.407, -5.408, 13.333], [-5.41, -2.537, 13.335], [-6.254, -9.73, 14.13], [-3.736, -5.416, 14.13], [-3.736, -2.537, 14.132], [-6.254, -6.852, 14.132], [-1.219, -3.976, 14.133], [-1.22, -1.098, 14.133], [-3.736, -8.294, 14.132], [-2.895, -9.733, 15.535], [-5.413, -8.294, 15.534], [-2.895, -6.856, 15.534], [-5.412, -2.539, 15.535], [-2.895, -1.1, 15.534], [-5.412, -5.416, 15.535], [-2.895, -3.978, 15.534], [-6.25, -9.73, 16.949], [-3.733, -8.291, 16.949], [-6.251, -6.853, 16.949], [-3.733, -2.536, 16.949], [-1.216, -1.098, 16.949], [-3.733, -5.414, 16.949], [-1.216, -3.975, 16.949], [-2.894, -9.731, 18.37], [-5.411, -8.292, 18.37], [-2.894, -6.854, 18.37], [-5.411, -2.538, 18.37], [-2.894, -1.099, 18.37], [-5.411, -5.415, 18.37], [-2.894, -3.976, 18.37], [-6.252, -9.73, 19.77], [-3.734, -8.291, 19.77], [-6.252, -6.852, 19.77], [-3.734, -2.536, 19.77], [-1.216, -1.098, 19.77], [-3.734, -5.414, 19.77], [-1.216, -3.975, 19.77], [-2.888, -9.73, 20.551], [-5.405, -8.291, 20.551], [-2.888, -6.852, 20.551], [-5.405, -2.536, 20.551], [-2.888, -1.097, 20.551], [-5.405, -5.414, 20.551], [-2.888, -3.975, 20.551], [-6.248, -9.729, 21.956], [-3.73, -8.29, 21.956], [-6.248, -6.852, 21.956], [-3.73, -2.535, 21.956], [-1.213, -1.097, 21.956], [-3.73, -5.413, 21.956], [-1.213, -3.974, 21.956], [-2.89, -9.726, 23.366], [-5.408, -8.287, 23.366], [-2.89, -6.848, 23.366], [-5.408, -2.532, 23.366], [-2.89, -1.094, 23.366], [-5.408, -5.41, 23.366], [-2.89, -3.971, 23.366], [-6.25, -9.725, 24.78], [-3.732, -8.287, 24.78], [-6.25, -6.848, 24.78], [-3.732, -2.532, 24.78], [-1.215, -1.093, 24.78], [-3.732, -5.409, 24.78], [-1.215, -3.97, 24.78], [-2.891, -9.724, 26.183], [-5.409, -8.286, 26.184], [-2.891, -6.847, 26.184], [-5.409, -2.531, 26.183], [-2.891, -1.092, 26.184], [-5.409, -5.408, 26.183], [-2.891, -3.97, 26.184], [-6.254, -9.725, 26.964], [-3.736, -8.286, 26.964], [-6.254, -6.847, 26.964], [-3.736, -2.531, 26.964], [-1.219, -1.093, 26.964], [-3.736, -5.409, 26.964], [-1.219, -3.97, 26.964], [-2.895, -9.726, 28.365], [-5.413, -8.287, 28.365], [-2.895, -6.848, 28.365], [-5.413, -2.532, 28.365], [-2.895, -1.093, 28.365], [-5.413, -5.409, 28.365], [-2.895, -3.971, 28.365], [-6.25, -9.723, 29.785], [-3.733, -8.284, 29.785], [-6.25, -6.846, 29.785], [-3.732, -2.53, 29.785], [-1.215, -1.091, 29.785], [-3.732, -5.407, 29.785], [-1.215, -3.968, 29.785], [-2.893, -9.724, 31.202], [-5.41, -8.285, 31.203], [-2.893, -6.847, 31.204], [-5.41, -2.531, 31.202], [-2.893, -1.092, 31.203], [-5.41, -5.408, 31.202], [-2.893, -3.97, 31.203]]}, "structure_relaxed_in_r2scan": {"lattice_angstrom": [[-5.035, 0.0, 0.0], [-2.518, -10.071, 0.0], [-0.012, 1.195, 45.813]], "species": ["B", "B", "B", "B", "B", "B", "B", "B", "B", "B", "B", "B", "B", "B", "Ru", "Ru", "Ru", "Ru", "Ru", "Ru", "Ru", "H", "H", "H", "H", "H", "H", "H", "H", "C", "C", "C", "C", "C", "C", "C", "C", "C", "C", "C", "C", "C", "C", "C", "C", "C", "C", "C", "C", "C", "C", "C", "C", "C", "C", "C", "C", "C", "C", "C", "C", "C", "C", "C", "C", "C", "C", "C", "C", "C", "C", "C", "C", "C", "C", "C", "C", "C", "C", "C", "C", "C", "C", "C", "C", "C", "C", "C", "C", "C", "C", "C", "C", "C", "C", "C", "C", "C", "C", "C", "C", "C", "C", "C", "C", "C", "C", "C", "C", "C", "C", "C", "C", "C", "C", "C", "C", "C", "C", "C", "C", "C", "C", "C", "C", "C", "C", "C", "C", "C", "C", "C", "C", "C", "C", "C", "C", "C", "C", "C", "C", "C", "C", "C", "C", "C", "C", "C", "C", "C", "C", "C", "C", "C", "C", "C", "C", "C", "C", "C", "C", "C", "C", "C", "C", "C", "C", "C", "C", "C", "C", "C", "C", "C", "C", "C", "C", "C", "C", "C", "C", "C", "C", "C", "C", "C", "C", "C", "C", "H", "H", "H", "H", "H", "H", "H", "H", "Ru", "Ru", "Ru", "Ru", "Ru", "Ru", "Ru", "B", "B", "B", "B", "B", "B", "B", "B", "B", "B", "B", "B", "B", "B", "Ru", "Ru", "Ru", "Ru", "Ru", "Ru", "Ru", "B", "B", "B", "B", "B", "B", "B", "Ru", "Ru", "Ru", "Ru", "Ru", "Ru", "Ru", "B", "B", "B", "B", "B", "B", "B", "B", "B", "B", "B", "B", "B", "B", "Ru", "Ru", "Ru", "Ru", "Ru", "Ru", "Ru", "B", "B", "B", "B", "B", "B", "B", "Ru", "Ru", "Ru", "Ru", "Ru", "Ru", "Ru", "B", "B", "B", "B", "B", "B", "B", "B", "B", "B", "B", "B", "B", "B", "Ru", "Ru", "Ru", "Ru", "Ru", "Ru", "Ru", "B", "B", "B", "B", "B", "B", "B", "Ru", "Ru", "Ru", "Ru", "Ru", "Ru", "Ru"], "cartesian_positions_angstrom": [[-6.241, -5.166, -13.266], [-1.205, -2.29, -13.267], [-6.24, -8.043, -13.261], [-3.722, -9.484, -13.26], [-3.721, -3.728, -13.26], [-3.724, -0.849, -13.268], [-3.723, -6.607, -13.268], [-5.391, -3.729, -12.455], [-0.361, -0.855, -12.451], [-5.396, -6.604, -12.452], [-5.393, -9.481, -12.451], [-2.876, -8.048, -12.45], [-2.878, -2.288, -12.452], [-2.878, -5.169, -12.451], [-3.716, -3.721, -11.174], [-3.717, -6.604, -11.189], [-6.236, -5.155, -11.181], [-6.236, -8.034, -11.173], [-3.717, -9.483, -11.172], [-3.717, -0.84, -11.188], [-1.201, -2.29, -11.182], [-6.297, -5.033, -8.952], [-1.261, -2.529, -8.95], [-6.299, -10.043, -8.96], [-3.781, -2.529, -8.95], [-6.294, -7.538, -8.958], [-3.781, -5.031, -8.953], [-3.78, -7.575, -8.964], [-3.777, -10.077, -8.954], [-1.259, -4.586, -7.937], [-1.259, -2.969, -7.932], [-3.777, -2.97, -7.936], [-3.778, -4.593, -7.939], [-3.777, -9.616, -7.944], [-6.293, -8.003, -7.949], [-3.778, -7.995, -7.943], [-6.297, -9.625, -7.937], [-2.518, -9.985, -7.133], [-2.519, -4.948, -7.131], [-5.035, -7.64, -7.135], [-5.035, -2.606, -7.127], [-2.519, -2.607, -7.126], [-2.518, -7.64, -7.137], [-5.038, -9.982, -7.134], [-5.036, -4.95, -7.132], [-2.517, -1.258, -6.321], [-2.517, -6.295, -6.323], [-5.036, -1.258, -6.322], [-5.036, -6.296, -6.324], [-2.519, -8.811, -6.146], [-5.036, -8.811, -6.144], [-2.517, -3.78, -6.14], [-5.036, -3.78, -6.142], [-3.778, -1.257, -5.394], [-3.778, -6.292, -5.394], [-1.258, -1.258, -5.393], [-6.293, -6.295, -5.395], [-6.296, -8.813, -5.29], [-3.777, -8.811, -5.291], [-1.258, -3.776, -5.293], [-3.777, -3.777, -5.294], [-1.259, -0.008, -4.447], [-3.777, -0.011, -4.446], [-6.294, -7.542, -4.448], [-3.777, -7.542, -4.449], [-3.776, -5.043, -4.449], [-3.777, -2.509, -4.452], [-1.259, -2.509, -4.449], [-1.259, -5.044, -4.45], [-5.036, -10.071, -3.561], [-5.036, -7.553, -3.561], [-5.036, -5.036, -3.561], [-2.518, -10.071, -3.561], [-2.518, -7.553, -3.561], [-2.518, -5.036, -3.561], [-2.518, -2.518, -3.561], [-5.036, -2.518, -3.561], [-5.036, -8.812, -2.67], [-5.036, -6.294, -2.67], [-5.036, -3.777, -2.67], [-2.518, -8.812, -2.67], [-2.518, -6.294, -2.67], [-2.518, -3.777, -2.67], [-2.518, -1.259, -2.67], [-5.036, -1.259, -2.67], [-1.259, -1.259, -1.78], [-3.777, -8.812, -1.78], [-3.777, -6.294, -1.78], [-3.777, -1.259, -1.78], [-6.294, -8.812, -1.78], [-6.294, -6.294, -1.78], [-1.259, -3.777, -1.78], [-3.777, -3.777, -1.78], [-3.777, -10.071, -0.89], [-3.777, -7.553, -0.89], [-3.777, -5.036, -0.89], [-3.777, 0.0, -0.89], [-6.294, -7.553, -0.89], [-6.294, -5.036, -0.89], [-1.259, -2.518, -0.89], [-3.777, -2.518, -0.89], [-5.036, -2.518, 0.0], [-2.518, -10.071, 0.0], [-2.518, -7.553, 0.0], [-2.518, -2.518, 0.0], [-5.036, -10.071, 0.0], [-5.036, -7.553, 0.0], [-5.036, -5.036, 0.0], [-2.518, -5.036, 0.0], [-5.036, -1.259, 0.89], [-2.518, -8.812, 0.89], [-2.518, -6.294, 0.89], [-2.518, -1.259, 0.89], [-5.036, -8.812, 0.89], [-5.036, -6.294, 0.89], [-5.036, -3.777, 0.89], [-2.518, -3.777, 0.89], [-3.777, -3.777, 1.78], [-3.777, -1.259, 1.78], [-6.294, -8.812, 1.78], [-1.259, -3.777, 1.78], [-1.259, -1.259, 1.78], [-3.777, -8.812, 1.78], [-3.777, -6.294, 1.78], [-6.294, -6.294, 1.78], [-3.777, -2.518, 2.67], [-6.294, -10.071, 2.67], [-6.294, -7.553, 2.67], [-1.259, -2.518, 2.67], [-3.777, -10.071, 2.67], [-3.777, -7.553, 2.67], [-3.777, -5.036, 2.67], [-1.259, -5.036, 2.67], [-2.518, -5.036, 3.561], [-2.518, -2.518, 3.561], [-5.036, -10.071, 3.561], [-5.036, -5.036, 3.561], [-5.036, -2.518, 3.561], [-2.518, -10.071, 3.561], [-2.518, -7.553, 3.561], [-5.036, -7.553, 3.561], [-2.518, -1.246, 4.45], [-5.034, -6.281, 4.451], [-5.035, -8.825, 4.451], [-2.52, -8.826, 4.449], [-2.52, -3.79, 4.452], [-5.036, -1.245, 4.45], [-5.035, -3.791, 4.451], [-2.52, -6.28, 4.45], [-6.296, -8.826, 5.337], [-6.296, -6.281, 5.338], [-1.258, -1.245, 5.339], [-3.778, -3.791, 5.343], [-1.26, -3.791, 5.34], [-3.777, -8.826, 5.343], [-3.776, -6.281, 5.343], [-3.779, -1.248, 5.341], [-6.294, -7.555, 6.177], [-1.26, -2.518, 6.176], [-3.778, -7.553, 6.182], [-3.777, -2.518, 6.181], [-1.262, -0.002, 6.29], [-6.294, -10.07, 6.286], [-3.778, -5.037, 6.29], [-6.295, -5.036, 6.287], [-2.517, -7.552, 7.031], [-5.038, -7.552, 7.032], [-2.517, -2.521, 7.028], [-5.038, -2.516, 7.03], [-5.035, -0.002, 7.214], [-2.517, -5.037, 7.213], [-5.039, -10.074, 7.218], [-5.039, -5.033, 7.218], [-2.52, -8.726, 8.021], [-5.034, -6.382, 8.024], [-5.035, -3.685, 8.024], [-2.519, -6.381, 8.024], [-5.035, -1.347, 8.023], [-2.519, -1.353, 8.021], [-5.035, -8.724, 8.023], [-2.52, -3.689, 8.02], [-3.776, -6.735, 8.831], [-3.777, -1.706, 8.83], [-3.777, -8.353, 8.833], [-6.296, -8.367, 8.822], [-6.294, -6.748, 8.832], [-1.259, -1.713, 8.825], [-1.263, -3.327, 8.825], [-3.775, -3.326, 8.829], [-3.776, -6.314, 9.852], [-3.781, -1.263, 9.842], [-6.297, -8.789, 9.843], [-3.777, -8.818, 9.842], [-6.296, -6.284, 9.842], [-1.263, -3.769, 9.842], [-3.78, -3.767, 9.843], [-1.259, -1.268, 9.841], [-6.245, -9.718, 12.102], [-3.728, -5.411, 12.101], [-1.213, -1.096, 12.094], [-1.211, -3.962, 12.095], [-6.246, -6.839, 12.085], [-3.728, -8.288, 12.085], [-3.726, -2.529, 12.088], [-2.889, -1.095, 13.365], [-2.889, -3.976, 13.365], [-5.404, -8.288, 13.363], [-2.886, -6.854, 13.364], [-2.889, -9.732, 13.364], [-5.407, -5.41, 13.365], [-5.403, -2.535, 13.368], [-6.252, -9.726, 14.181], [-3.734, -5.413, 14.181], [-3.732, -2.534, 14.172], [-6.25, -6.849, 14.173], [-1.216, -3.972, 14.18], [-1.216, -1.096, 14.18], [-3.733, -8.29, 14.173], [-2.893, -9.727, 15.553], [-5.408, -8.288, 15.552], [-2.89, -6.852, 15.552], [-5.406, -2.534, 15.554], [-2.892, -1.096, 15.552], [-5.41, -5.412, 15.553], [-2.892, -3.972, 15.553], [-6.251, -9.728, 16.977], [-3.733, -8.289, 16.978], [-6.251, -6.851, 16.978], [-3.732, -2.534, 16.979], [-1.215, -1.096, 16.978], [-3.733, -5.412, 16.977], [-1.215, -3.973, 16.978], [-2.891, -9.728, 18.373], [-5.409, -8.289, 18.373], [-2.892, -6.85, 18.373], [-5.409, -2.534, 18.373], [-2.892, -1.095, 18.373], [-5.409, -5.412, 18.373], [-2.892, -3.973, 18.373], [-6.251, -9.728, 19.772], [-3.733, -8.289, 19.772], [-6.251, -6.85, 19.772], [-3.733, -2.534, 19.773], [-1.216, -1.096, 19.772], [-3.734, -5.412, 19.772], [-1.216, -3.973, 19.772], [-2.888, -9.727, 20.554], [-5.406, -8.289, 20.554], [-2.888, -6.85, 20.554], [-5.406, -2.534, 20.554], [-2.888, -1.095, 20.554], [-5.406, -5.411, 20.554], [-2.888, -3.972, 20.554], [-6.247, -9.728, 21.956], [-3.73, -8.289, 21.956], [-6.247, -6.85, 21.956], [-3.73, -2.534, 21.956], [-1.212, -1.095, 21.956], [-3.73, -5.412, 21.956], [-1.212, -3.973, 21.956], [-2.889, -9.727, 23.364], [-5.406, -8.288, 23.364], [-2.889, -6.85, 23.364], [-5.406, -2.533, 23.364], [-2.889, -1.095, 23.364], [-5.406, -5.411, 23.364], [-2.889, -3.972, 23.364], [-6.248, -9.727, 24.771], [-3.73, -8.289, 24.771], [-6.248, -6.85, 24.771], [-3.73, -2.534, 24.771], [-1.212, -1.095, 24.771], [-3.73, -5.411, 24.771], [-1.212, -3.973, 24.771], [-2.889, -9.727, 26.173], [-5.406, -8.288, 26.173], [-2.889, -6.849, 26.173], [-5.407, -2.533, 26.173], [-2.889, -1.095, 26.173], [-5.406, -5.411, 26.173], [-2.889, -3.972, 26.173], [-6.252, -9.727, 26.954], [-3.734, -8.289, 26.955], [-6.252, -6.85, 26.955], [-3.734, -2.534, 26.954], [-1.216, -1.095, 26.954], [-3.734, -5.411, 26.955], [-1.216, -3.973, 26.955], [-2.892, -9.727, 28.354], [-5.41, -8.288, 28.354], [-2.892, -6.85, 28.354], [-5.41, -2.534, 28.354], [-2.892, -1.095, 28.354], [-5.41, -5.411, 28.354], [-2.892, -3.972, 28.354], [-6.252, -9.727, 29.75], [-3.734, -8.288, 29.749], [-6.252, -6.85, 29.749], [-3.734, -2.534, 29.748], [-1.216, -1.095, 29.749], [-3.734, -5.412, 29.75], [-1.216, -3.972, 29.749], [-2.894, -9.726, 31.174], [-5.409, -8.287, 31.175], [-2.892, -6.851, 31.175], [-5.408, -2.534, 31.173], [-2.894, -1.095, 31.174], [-5.411, -5.411, 31.174], [-2.893, -3.971, 31.174]]}}], "notes_on_the_results": {"notes": ["the search could add or remove atoms at the chemical potentials given, as if from a reservoir, and the interface energy includes what that gained; had the two crystals been their only source, with pure elements left over, the same cells would give 3.25 J/m², or less if those elements reacted in turn"]}, "run_times": ["structure search with the learned potential PET-MAD, 2 runs (227 to 309 atoms): 2,506 to 2,971 s each on 16 vCPUs (AMD EPYC).", "r²SCAN relaxation in our DFT code (309 atoms): 1,279 s on 16 vCPUs (AMD EPYC).", "r²SCAN single point in our DFT code (309 atoms): 890 s on 60 vCPUs (AMD EPYC)."]}